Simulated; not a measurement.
{"formula": "Mn4GaGeC2", "space_group": "P-6m2", "property": "plasma frequency and Fermi velocity", "method": {"name": "r²SCAN", "program": "The DFT code and BoltzTraP2 26.3.1", "known_error": "In our tests on 28 metals, its plasma frequencies missed the measured ones by 13% in the median and were mostly too high, most of all in the magnets Fe and FeSn, at 1.7 and 2.6 times the measured."}, "notes": ["BoltzTraP2 interpolated the bands from 288 irreducible k-points. The sums over the Fermi surface are at 300 K, without spin–orbit coupling. The plasma frequency is Drude's, unscreened. All electrons are taken to have one mean free path λ, which isn't calculated. Correlations that make electrons heavier are left out.", "These are the figures of the magnetic order that is given, and can change much with that order.", "The remaining notes are on the crystal's structure and ground state.", "r²SCAN can give a metal moments that are too large, or that the real one lacks, and can choose the wrong order."], "caution": "The crystal's structure or ground state is in some doubt; see the notes after the results.", "values": {"plasma_frequency_eV": 2.91, "rms_fermi_velocity_1e5_m_per_s": 3.72, "resistivity_times_mean_free_path_1e-16_ohm_m2": 24.4, "lowest_plasma_frequency_eV": 2.18, "highest_plasma_frequency_eV": 3.22, "resistivity_times_mean_free_path_along_best_axis_1e-16_ohm_m2": 20.4, "resistivity_times_mean_free_path_along_worst_axis_1e-16_ohm_m2": 40.1, "spin_polarisation_of_current_percent": 55}, "structure": {"cell": {"a": 2.948, "c": 12.013}, "sites": [["Mn", "2g", 0, 0, 0.342], ["Mn", "2h", "1/3", "2/3", 0.1704], ["Ga", "1a", 0, 0, 0], ["Ge", "1d", "1/3", "2/3", 0.5], ["C", "2i", "2/3", "1/3", 0.2526]], "relaxed_in": "r²SCAN", "starting_structure": "a calculated one from the Open Quantum Materials Database"}, "ground_state": {"method": "r²SCAN", "program": "dft", "energy_above_hull_meV_per_atom": 54, "magnetic_order": "ferrimagnetic", "kind_of_order_is_decided_in_this_method": false}, "notes_on_the_results": {"notes": ["The plasma frequency is 3.22 eV in the ab plane and 2.18 along c, with a root mean square of 2.91.", "The resistivity times λ is 20.4 × 10⁻¹⁶ Ω m² in the ab plane and 40.1 along c, with a harmonic mean of 24.4.", "The mean plasma frequency is 2.57 eV for the majority spin and 1.38 eV for the minority spin, which add in squares. In these sums the two spins have 0.11 and 0.15 states per eV and atom, with root-mean-square velocities of 5.05 and 2.31 × 10⁵ m/s. With one relaxation time, the current's spin polarisation is 55%, in favour of the majority spin.", "The remaining notes are on the crystal's structure and ground state.", "The magnetic order is undecided, since the lowest states are too close to rank with confidence.", "In its magnetic order, a distortion shifts atoms by up to 0.03 Å, which is averaged out in the structure that is given."]}, "run_times": {"this_property": ["r²SCAN single point with band energies, 3 runs (8 atoms, 1,156 k-points, spin-polarised): from 17 s (bands at 101 k-points) to 28 s (bands at 320 k-points) on 16 vCPUs (AMD EPYC), summing to 71 s.", "BoltzTraP2, band interpolation and Boltzmann transport, 2 runs (8 atoms, 10 bands): 7 s (101 irreducible k-points) and 8 s (288 irreducible k-points) on 4 vCPUs (AMD EPYC).", "Together these used 20 vCPU-minutes."]}}